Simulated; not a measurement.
{"formula": "Ba2MgWO6", "space_group": "Fm-3m", "property": "the optical frequencies, with the atoms that move in each", "method": {"name": "lattice dynamics at Γ, starting from the crystal as relaxed in PBE", "program": "our DFT code", "run_in": "PBE", "as_run": ["Our DFT code calculated the vibrations at Γ by perturbation theory in PBE, for the relaxed crystal."], "in_general": "The harmonic frequencies at the zone centre of the primitive cell are calculated in the ground state's own method and magnetic order, for a metal or an insulator. They leave out the longitudinal shift, anharmonicity and the rest of the zone, so they can't show that a crystal is stable. Against 15 or more crystals' measurements, r²SCAN's and HSE06's highest frequency was typically 2 or 3% off, more if soft. Our DFT code gives the force constants, or VASP the forces on displaced atoms, from which our own scripts take them. The scripts impose the crystal's symmetry and the acoustic sum rule, and find the modes."}, "notes": ["Our DFT code calculated the vibrations at Γ by perturbation theory in PBE, for the relaxed crystal."], "values": {"lowest_optical_vibration_at_Γ_in_cm⁻¹": 112, "highest_vibration_at_Γ_without_the_longitudinal_shift_in_cm⁻¹": 778}, "structure": {"cell": {"a": 8.174}, "sites": [["Ba", "8c", 0.25, 0.25, 0.25], ["Mg", "4a", 0, 0, 0], ["W", "4b", 0.5, 0.5, 0.5], ["O", "24e", 0.262, 0, 0]], "relaxed_in": "PBE", "starting_structure": "a measured one from the Crystallography Open Database"}, "notes_on_the_results": {"notes": ["Optical vibrations at Γ in cm⁻¹, each with the element that has the largest share of its kinetic energy: 112 (×3, 100% Ba), 119 (×3, 100% O), 121 (×3, 52% Ba), 253 (×3, 100% O), 268 (×3, 54% Mg), 313 (×3, 40% Mg), 420 (×3, 100% O), 532 (×2, 100% O), 568 (×3, 96% O), 778 (100% O). In a polar crystal these are the transverse frequencies.", "Each element's frequency in cm⁻¹, if one of its atoms moved in every primitive cell, all in step, with the other atoms held, as a root mean square over sites and directions: Ba 102, Mg 284, W 223 and O 411. The root mean square of all the frequencies at Γ, with the three acoustic ones as zero, is 341 cm⁻¹."]}, "run_times": {"this_calculation": ["Our DFT code, PBE DFPT Γ-point phonons with their ground state (10 atoms, 5×5×5 k-mesh): 43 s on 4 vCPUs (Intel Xeon)."]}}